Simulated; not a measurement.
{"formula": "BaSO4", "space_group": "Pnma", "property": "point defect", "of": {"defect": "Sm on Ba's site"}, "method": {"name": "HSE06 supercell at one k-point, with the atoms held where r²SCAN left them after a search in PBEsol, and corrected for its size, with the 4f electrons of Sm held in the core, as many as Sm³⁺ has", "program": "VASP 6.6.1, with our DFT code for the band gap and the permittivities, and pydefect 0.10.1 for the correction", "known_error": "This sort of defect wasn't checked systematically, but donors' levels deeper than 0.1 eV were 0.3 eV from measured ones on average, and anion vacancies' 0.5 eV; any level at which the 4f shell of Sm gains or loses an electron is missing, and so is any charge that needs one."}, "notes": ["Charges from +1 to −3 were calculated, in a supercell of 96 atoms whose images lie 11.4 Å apart. There, at one mean-value k-point, away from Γ, VASP relaxed 21 defect structures with PBEsol, and then, with r²SCAN, the best at each charge that the defect held. A relaxation stops, often at its first step in the second functional, once it is predicted to gain under 4 meV more in the first or 8 meV in the second, and that gain is counted. One that runs out of steps may have up to 50 meV left. The size correction (after Kumagai and Oba) uses a static permittivity of 8.5 to 16.0 by axis.", "This Sm has its usual valence at a charge of +1, so at −1 and −3 the last electrons may be trapped on the host's atoms beside it. Only the nearest neighbours are listed, so longer bonds may be left out.", "The remaining notes are on the crystal's structure and ground state.", "The gap in r²SCAN is typically 20 to 30% too narrow, by our tests."], "caution": "Some of these results are doubtful; see the notes after them.", "values": {"host_band_gap_eV": 8.12, "stable_charges": [1, -1, -3], "transition_levels": [{"charges": "+1/-1", "above_valence_band_eV": 5.08, "below_conduction_band_eV": 3.04}, {"charges": "-1/-3", "above_valence_band_eV": 6.04, "below_conduction_band_eV": 2.08}]}, "structure": {"cell": {"a": 8.905, "b": 5.454, "c": 7.177}, "sites": [["Ba", "4c", 0.1845, 0.25, 0.1578], ["S", "4c", 0.0635, 0.25, 0.6906], ["O", "4c", 0.1851, 0.25, 0.5502], ["O", "4c", 0.4135, 0.25, 0.8941], ["O", "8d", 0.0807, 0.0291, 0.8115]], "relaxed_in": "r²SCAN", "starting_structure": "a measured one from the Crystallography Open Database"}, "ground_state": {"method": "r²SCAN", "program": "our DFT code", "energy_above_hull_meV_per_atom": 0, "magnetic_order": "none"}, "notes_on_the_results": {"notes": ["VASP then ran HSE06 on five of the defect's structures and on the perfect cell, with the atoms held. Those are the states that were stable in r²SCAN or might become so, and the hybrid hasn't tested any other charge. The valence-band top is the perfect cell's highest level, moved by r²SCAN's step from its k-point to the true top, and the gap of 8.1 eV is HSE06's by our DFT code.", "As the Fermi level rises through the gap, the defect's charge goes from +1 to −1, then −3. (+1/−1) lies 5.08 eV above the valence-band top and 3.04 eV below the conduction-band bottom. It takes more than one electron at once (negative U), and there the charge 0 lies 1.57 eV higher. (−1/−3) lies 6.04 eV above the valence-band top and 2.08 eV below the conduction-band bottom. It takes more than one electron at once (negative U), and there the charge −2 lies 1.32 eV higher.", "Counting from the valence-band top, the study from r²SCAN's energies, in the same gap, has (+1/−1) at 4.97 eV; (−1/−3) at 5.95 eV.", "At a charge of +1, it has 10 O at 2.48 to 3.37 Å, where Ba had 12 O at 2.78 to 3.33 Å (of which 2 O are now 3.43 to 3.73 Å away). At a charge of −1, it has 9 O at 2.03 to 3.53 Å, where Ba had 12 O at 2.78 to 3.33 Å (of which 3 O are now 3.27 to 3.74 Å away), and lies 0.3 Å off the site, and one O atom has moved 1.3 Å off its site. At a charge of −3, it has 6 O at 2.09 to 3.25 Å, where Ba had 12 O at 2.78 to 3.33 Å (of which 6 O are now 3.03 to 4.06 Å away), and lies 0.9 Å off the site, and 3 O atoms have moved 0.9 to 1.0 Å off their sites.", "At a charge of −1, HSE06 leaves a force of 0.9 eV/Å, net of any in the perfect cell, on an atom, so that state might gain up to some tenths of an eV by relaxing.", "At a charge of −3 at least one starting structure didn't settle, or rearranged the whole cell, and is left out. The 4f electrons of Sm are held in the core, so any band edge, level or trapping that they would bring is left out.", "In the study in r²SCAN, the last electron at a charge of −3 is bound hardly more deeply, if at all, than one that traps itself in the perfect crystal, which gains 2.20 eV with its self-interaction avoided. So it may belong or pass to the host, and that charge may not be stable. HSE06 often makes so wide a gap too narrow, by a few tenths of an eV or, in the widest, by over 2 eV, so levels may lie further from one edge or both than is given, and one just inside the true gap may be missed.", "The remaining notes are on the crystal's structure and ground state.", "Learned potentials relaxed some other structures of this formula and put them higher, and DFT didn't calculate them, so one may still be lower."]}, "run_times": {"this_property": ["Our DFT code, r²SCAN single point (24 atoms, 36 k-points): 12 s on 4 vCPUs (AMD EPYC).", "Our DFT code, HSE06 single point with band energies (24 atoms, 16 k-points, bands at 2 k-points): 74 s on 16 vCPUs (AMD EPYC).", "Our DFT code, r²SCAN single point with band energies (24 atoms, 64 k-points, bands at 4 k-points): 21 s on 4 vCPUs (AMD EPYC).", "Our DFT code, r²SCAN DFPT Γ-point phonons, permittivity and Born charges with their ground state (24 atoms, 36 k-points, further k-points of its own for the field's response): 50 s on 16 vCPUs (AMD EPYC).", "pydefect, finite-size charge corrections, 25 runs: 2 to 3 s each on 4 vCPUs, summing to 56 s.", "Its runs, timed or not, include those on the perfect crystal, and the semilocal search for the defect's structures."]}}